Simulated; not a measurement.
{"formula": "WAlGe", "space_group": "F222", "property": "optical response and colour of a metal", "method": {"name": "r²SCAN", "program": "dft", "known_error": "In our tests on 21 metals, its reflectance near 633 nm missed the measured one by 4 percentage points in the median, but by 19 to 28 in copper, TiN and AuAl₂, and in an earlier test by 38 in VN."}, "notes": ["The spectrum is that of independent particles, without local fields or spin–orbit coupling. The free electrons' damping isn't calculated, but taken as 0.1 eV. The transitions between bands are smeared by 0.1 eV, and their lifetimes, which would smooth peaks and dips, are left out.", "A reflectance is a flat surface's at normal incidence, and the colour is that of its mirror reflection in daylight. They and ε are means over polarisations. The film is free-standing and has that mean ε, and the sunlight is AM1.5G. The sphere is far smaller than the wavelength, and a value for a range is a mean over photon energy.", "The lowest plasmon is taken as the first energy at which ε₁ rises through zero with an ε₂ under 2, or under 5 if that zero is sharp. The strongest peak of energy loss can lie far higher. Over 8 eV ε₁ often grazes zero, so the plasmon can be many eV wide, and another zero could have counted. Its energy hasn't been tested against measurement."], "caution": "The crystal's structure or ground state is in some doubt; see the notes after the results.", "values": {"unscreened_plasma_energy_of_free_electrons_eV": 3.34, "least_unscreened_plasma_energy_over_polarisations_eV": 3.1, "polarisation_of_plasmon_and_onset": "along a", "lowest_plasmon_eV": 20.21, "interband_onset_eV": null, "reflectance_percent": {"450 nm": 47, "550 nm": 49, "633 nm": 51, "650 nm": 51}, "permittivity_at_633_nm": {"ε1": 17, "ε2": 24}, "interband_ε2": {"0.5 eV": 20, "0.75 eV": 7.3, "1 eV": 5.0, "1.25 eV": 6.0, "1.5 eV": 11, "2 eV": 23, "3 eV": 15, "5 eV": 19}, "colour_CIELAB": {"L*": 76, "a*": 0, "b*": 3, "C*": 3}, "sunlight_absorbed_by_an_opaque_piece_percent": 53, "daylight_through_a_10_nm_film_percent": 20, "width_of_hyperbolic_range_eV": 0.0, "absorption_of_a_small_sphere_in_water_um2_per_um3": {"400 to 700 nm": 9.3, "700 to 1350 nm": 2.4}, "mean_interband_ε2_from_800_to_2500_nm": 8.1}, "structure": {"cell": {"a": 4.829, "b": 8.436, "c": 8.824}, "sites": [["W", "4a", 0, 0, 0], ["W", "4c", 0.25, 0.25, 0.25], ["Al", "8f", 0, 0.3373, 0], ["Ge", "8i", 0.25, 0.5893, 0.25]], "relaxed_in": "r²SCAN", "starting_structure": "a calculated one from the Alexandria database"}, "ground_state": {"method": "r²SCAN", "program": "dft", "energy_above_hull_meV_per_atom": 57, "magnetic_order": "none"}, "notes_on_the_results": {"notes": ["The free electrons' plasma energy is 3.34 eV (3.5 along a, 3.4 along b and 3.1 along c). The plasmon is given for light polarised along a, where the crystal conducts best. That polarisation's ε₁ first rises through zero at 0.71 eV, but with an ε₂ of 8.4 that is too damped to count as a plasmon. The lowest zero that is sharp, or has little loss, is the plasmon at 20.21 eV.", "Up to 8 eV, the mean ε₂ of the transitions between bands has local peaks of 23 at 2.0 eV and 21 at 6.0 eV. For light polarised along a, the ε₂ of the transitions between bands is already over 1 at 0.3 eV, the lowest energy that is looked at, so no onset is given. A clear window, in which it stays under 1 just above the plasmon, is looked for only where the plasmon lies under 5 eV.", "At 633 nm, depending on the polarisation, it reflects 56% along a, 48% along b and 49% along c, a contrast of 8 points.", "Between 0.5 and 5 eV, a small sphere of it in water absorbs with its most prominent peak at 3.09 eV, where its cross-section for each volume is 17 μm² per μm³ and ε is 4.1 + 12i for the polarisation that absorbs most. By 5 eV that cross-section has risen further, to 23. The sphere's plasmon needs ε₁ near −3.5 and a small ε₂.", "From 5.63 eV to 5.97 eV, ε₁ is negative for one polarisation and positive for another, and that is the widest of several such stretches. But to count as hyperbolic it has to be larger in size than ε₂ in both, and no such range is 0.05 eV wide. Within that stretch it comes nearest at 5.82 eV, where ε is 1.3 + 21i along a, 0.35 + 21i along b and −1.2 + 20i along c.", "The remaining notes are on the crystal's structure and ground state.", "Another structure of this formula, one built by analogy with a form of MoAlGe, in space group P3_212, lies 37 meV per atom below the crystal."]}, "run_times": {"this_property": ["r²SCAN single point with independent-particle optics (6 atoms, 9×9×9 k-mesh, 70 bands, k·p interpolation between the k-points): 58 s on 4 vCPUs (AMD EPYC)."]}}